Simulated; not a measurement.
{"formula": "MgZnSnO4", "space_group": "Imma", "property": "large polarons", "method": {"name": "r²SCAN, by Fröhlich's model and Feynman's solution of it, from the band masses, the Born charges and the vibrations at Γ", "program": "dft", "known_error": "In our tests on six simple semiconductors and halides, the electrons' coupling lay within 20% of the value that follows from measurements in five (listed by Devreese, arXiv:cond-mat/0004497) and was half of it in CuCl (whose measured phonon we took from memory), and holes, edges of d or f bands and compounds of Pb, Bi or Po weren't tested."}, "notes": ["Spin–orbit coupling is left out. Where an edge is made of the levels of Sn, other than s levels, it can change that carrier's mass severalfold, and the other values change with the mass.", "Masses are in electron masses, at the polar phonons' energy from each band edge, and α is the Fröhlich coupling. The model leaves out short-range forces, which can trap a carrier whatever its α.", "Here k is in the reciprocal vectors of the cell that is given.", "The remaining notes are on the crystal's structure and ground state.", "The gap in r²SCAN is typically 20 to 30% too narrow, by our tests."], "structure": {"cell": {"a": 6.007, "b": 6.22, "c": 8.587}, "sites": [["Mg", "4c", 0.25, 0.25, 0.25], ["Zn", "4e", 0, 0.25, 0.6409], ["Sn", "4a", 0, 0, 0], ["O", "8h", 0, 0.0193, 0.2363], ["O", "8i", 0.2337, 0.25, 0.0043]], "relaxed_in": "r²SCAN", "starting_structure": "a calculated one from the Alexandria database"}, "values": {"electron_frohlich_coupling": 1.25, "electron_polaron_binding_meV": 90, "electron_polaron_mass_m_e": 0.36, "hole_frohlich_coupling": 3.89, "hole_polaron_binding_meV": 298, "hole_polaron_mass_m_e": null, "mean_longitudinal_polar_phonon_meV": 71}, "ground_state": {"method": "r²SCAN", "program": "dft", "energy_above_hull_meV_per_atom": 0, "magnetic_order": "none"}, "notes_on_the_results": {"notes": ["ε∞ is 3.66 and ε₀ is 9.42, and 1/ε∞ − 1/ε₀, as a mean over directions, is 0.167. The longitudinal polar modes that screen most lie between 58 and 85 meV.", "Electrons, at Γ: the conductivity mass is 0.29, and α uses ⟨√m⟩² = 0.28. Summed over the polar modes, α is 1.25, and with a mean phonon of 71 meV the length √(ħ/2mω) is 13.8 Å. The polaron is bound by 90.3 meV, and its mass is 0.36.", "Holes, at a point near k = (0, 0.28, 0): the conductivity mass is 2.4, and α uses ⟨√m⟩² = 2.9. Summed over the polar modes, α is 3.89, and with a mean phonon of 73 meV the length √(ħ/2mω) is 4.3 Å. The polaron is bound by 298 meV, and its mass is 9.5. With the band's anisotropy, the coupling adds to the polaron's mass, to first order, as α = 5.92 would in a round band. By direction and band, the masses run from about 0.73 to 7.7 or more, so one mass stands for them only roughly. The polaron's mass counts as no value, since at so strong a coupling it rises steeply with any error in α, and the carrier may trap itself. The conductivity mass and the polaron's mass are unsure, since they depend on how the band is interpolated and averaged between the calculated directions. Another valley at a point near k = (0.3, 0, 0), 0.09 eV further from the gap, is left out.", "Each band within 0.12 eV of an edge is calculated out to 0.4 Å⁻¹ from it, and interpolated smoothly between the calculated directions. The conductivity mass is from the carriers' mean squared speed in those bands, by Boltzmann's weights. Their kT is set to two fifths of the phonons' energy, so that a parabolic band's current would be carried at that energy.", "For the coupling and the range of masses, a band is taken as a parabola in each direction, which understates α and the polaron's mass where it flattens further out. Where it doesn't reach the phonons' energy, the parabola is fitted where it comes nearest to that, and is rough. In the coupling, a split-off band counts by its Boltzmann factor at 300 K, or is left out if it's over 0.04 eV away and flat in some direction. A polaron's mass is the conductivity mass times the factor that Feynman's whole solution gives for the ellipsoid that best fits its band."]}, "run_times": {"this_property": ["r²SCAN DFPT Γ-point phonons, permittivity and Born charges with their ground state (14 atoms, 5×5×5 k-mesh, further k-points of its own for the field's response): 5 s on one H100 GPU.", "r²SCAN single point with band energies, 4 runs (14 atoms, 4×4×4 k-mesh): from 8 s (bands at 1 k-point) to 13 s (bands at 56 k-points) on 4 vCPUs (AMD EPYC), summing to 41 s.", "r²SCAN single point with band energies (14 atoms, 4×4×4 k-mesh, bands at 99 k-points): 12 s on 16 vCPUs (AMD EPYC).", "Together these used 5.9 vCPU-minutes and 5 s of an H100."]}}